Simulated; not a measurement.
{"formula": "AuOF", "space_group": "R-3", "property": "dielectric response", "method": {"name": "r²SCAN perturbation theory, at 0 K", "program": "dft", "known_error": "In our tests against measurements, in r²SCAN, electronic permittivities under 5, in transition metals' compounds, were typically 10% off (4 crystals), and static ones under 20 were 4% off (85, mostly measured at room temperature)."}, "notes": ["The indices and the reflectance, at normal incidence, hold well below the gap and above the vibrations, and the polarisability is by Clausius and Mossotti's relation. A single permittivity is a mean over directions, and the single index and the reflectance follow from the mean electronic permittivity. The principal indices are listed lowest first, and the birefringence is their spread.", "Tensors have x along a and y in the plane of a and b, and a Born tensor is that of the atom at its site's listed position, with a row for each direction of the field.", "The listed frequencies are harmonic, at Γ and transverse, with each degenerate set given once. Stability away from Γ wasn't calculated.", "The values leave out spin–orbit coupling.", "The remaining notes are on the crystal's structure and ground state.", "In our tests on compounds of Rh, Ir, Pd, Pt or Au with oxygen or a halogen, the gap in r²SCAN was typically 30 to 50% narrower than HSE06's, which may itself be too wide."], "values": {"static_permittivity": 4.97, "electronic_permittivity": 4.06, "ionic_permittivity": 0.91, "refractive_index": 2.01, "principal_refractive_indices": [1.982, 2.03, 2.03], "birefringence": 0.049, "reflectance_below_the_gap": 0.113, "electronic_polarisability_Å3_per_formula_unit": 6.45, "static_permittivity_tensor": [[4.92, 0, 0], [0, 4.92, 0], [0, 0, 5.06]], "electronic_permittivity_tensor": [[4.12, 0, 0], [0, 4.12, 0], [0, 0, 3.93]], "born_charges_e": [{"site": "Au", "mean": 2.07, "tensor": [[2.01, -1.18, 1.29], [-1.26, 1.71, 0.09], [1.09, 0.13, 2.48]]}, {"site": "O", "mean": -1.19, "tensor": [[-0.92, 0.35, -0.73], [0.44, -1.72, -0.09], [-0.67, -0.21, -0.94]]}, {"site": "F", "mean": -0.87, "tensor": [[-0.56, 0.05, -0.18], [0.03, -0.52, 0.48], [-0.21, 0.35, -1.54]]}], "infrared_active_frequencies_cm-1": [69, 82, 98, 105, 150, 154, 184, 203, 423, 455, 581, 585, 601, 602, 652, 664], "permittivity_that_each_adds": [0.04, 0.05, 0.09, 0.02, 0.07, 0.03, 0.09, 0.0, 0.01, 0.02, 0.04, 0.06, 0.1, 0.14, 0.05, 0.12], "other_optical_frequencies_cm-1": [62, 65, 92, 110, 143, 161, 172, 187, 216, 238, 440, 447, 558, 566, 586, 597, 662, 677], "highest_polar_longitudinal_frequency_cm-1": 682}, "structure": {"cell": {"a": 13.35, "c": 6.239}, "sites": [["Au", "18f", 0.0537, 0.4658, 0.1795], ["O", "18f", 0.0054, 0.5837, 0.1201], ["F", "18f", 0.0725, 0.2136, 0.7899]], "relaxed_in": "r²SCAN", "starting_structure": "a guess, made by putting other elements into another crystal's structure, and relaxing or resizing it with learned potentials"}, "ground_state": {"method": "r²SCAN", "program": "dft", "energy_above_hull_meV_per_atom": 0, "magnetic_order": "none"}, "notes_on_the_results": {"notes": ["Of the 0.91 that the ions add to the mean permittivity, 0.14 comes from the vibration at 602 cm⁻¹ (kinetic energy 79% O and 11% F), 0.12 from that at 664 cm⁻¹ (88% O) and 0.10 from that at 601 cm⁻¹ (85% O). The polar vibrations' mean frequency, weighted by what each adds and taken over inverse squares, is 179 cm⁻¹. That leaves out those under 82 cm⁻¹, which together add only 0.04.", "The lowest optical vibration's kinetic energy is 72% Au and 25% F, and the highest one's 97% O.", "The structure's symmetry forbids piezoelectricity."]}, "run_times": {"this_property": ["r²SCAN DFPT Γ-point phonons, permittivity and Born charges with their ground state (18 atoms, 54 k-points, further k-points of its own for the field's response): 44 s on 16 vCPUs (AMD EPYC)."]}}